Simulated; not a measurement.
{"formula": "LiZnRhF6", "space_group": "P4_2nm", "property": "refractive index and optical absorption", "method": {"name": "r²SCAN by independent particles, moved to HSE06's gap, without excitons, local fields, phonons or spin–orbit coupling", "program": "dft", "known_error": "In our tests on 54 crystals with direct gaps over 1.2 eV, it missed the refractive index measured below the gap by 3% on average, while Abbe numbers were about a quarter too high, and absorption near the edge was often only half the measured."}, "notes": ["If this gap lies between the filled and the empty d levels of Rh, excitations within that shell can absorb light far below it.", "The onsets share the error of HSE06's gap. In our tests on 13 compounds of Ru, Rh or Os without moments, to which it gave under 2.3 eV, HSE06's gap was always wider than the measured one, by 0.35 eV on average.", "The remaining notes are on the crystal's structure and ground state.", "In our tests on compounds of Rh, Ir, Pd, Pt or Au with oxygen or a halogen, the gap in r²SCAN was typically 30 to 50% narrower than HSE06's, which may itself be too wide."], "caution": "Some of these results are doubtful; see the notes after them.", "values": {"refractive_index_at_long_wavelengths": 1.62, "electronic_permittivity": 2.64, "refractive_index_at_589_nm": 1.64, "refractive_index_at_589_nm_by_polarisation": {"across c": 1.63, "along c": 1.68}, "birefringence_at_long_wavelengths": 0.05, "birefringence_at_589_nm": 0.053, "abbe_number": 46, "onset_of_direct_absorption_at_1_per_μm_eV": 4.54, "onset_above_band_gap_eV": 0.22, "onset_of_direct_absorption_at_10_per_μm_eV": 4.81, "direct_absorption_at_589_nm_per_μm": 0, "efficiency_of_an_ideal_solar_cell_0.5_μm_thick_by_direct_absorption_percent": 0.0}, "structure": {"cell": {"a": 4.661, "c": 9.249}, "sites": [["Li", "2a", 0, 0, 0], ["Zn", "2a", 0, 0, 0.3302], ["Rh", "2a", 0, 0, 0.6661], ["F", "4c", 0.1945, 0.1945, 0.5022], ["F", "4c", 0.1944, 0.1944, 0.8304], ["F", "4c", 0.1991, 0.1991, 0.1648]], "relaxed_in": "r²SCAN", "starting_structure": "a calculated one from the Materials Project"}, "ground_state": {"method": "r²SCAN", "program": "dft", "energy_above_hull_meV_per_atom": 0, "magnetic_order": "none"}, "notes_on_the_results": {"notes": ["Every transition is moved up by 1.91 eV, which makes the least direct gap 4.36 eV, as in HSE06. The band gap in HSE06 is 4.32 eV, and without phonons nothing is absorbed between the two.", "The transition across r²SCAN's least direct gap, at A, is forbidden or nearly so: its Kane energy 2|p|²/m is under 0.01 eV. No transition at that point up to 3.0 eV higher has a mean Kane energy of 1 eV.", "The polarisations' onsets lie close together: their spread, from where one reaches 1 per μm to where all do, is 0.05 eV.", "Up to 11 eV, the mean ε₂, smoothed by 0.1 eV, has peaks of 0.62 at 4.9 eV, 1.6 at 6.9 eV, 4.3 at 8.7 eV and 1.5 at 10.5 eV.", "Spin–orbit coupling, which is left out, narrows the band gap by 0.08 eV, and may move the onsets by as much."]}, "run_times": {"this_property": ["HSE06 single point with band energies (18 atoms, 75 k-points, bands at 5 k-points): 34 s on 16 vCPUs (Intel Xeon).", "r²SCAN single point with independent-particle optics (18 atoms, 72 k-points, 132 bands, k·p interpolation between the k-points): 78 s on 4 vCPUs (Intel Xeon).", "r²SCAN single point with independent-particle optics (18 atoms, 72 k-points, 1 k-point for the optics, 35 empty bands): 31 s on 4 vCPUs (Intel Xeon).", "Together these used 16 vCPU-minutes."]}}